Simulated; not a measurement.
{"formula": "V2CoRh9", "space_group": "P4/mmm", "property": "plasma frequency and Fermi velocity", "method": {"name": "r²SCAN", "program": "The DFT code and BoltzTraP2 26.3.1", "known_error": "In our tests on 28 metals, its plasma frequencies missed the measured ones by 13% in the median and were mostly too high, most of all in the magnets Fe and FeSn, at 1.7 and 2.6 times the measured."}, "notes": ["BoltzTraP2 interpolated the bands from 5543 irreducible k-points. The sums over the Fermi surface are at 300 K, without spin–orbit coupling, averaged over magnetic domains. The plasma frequency is Drude's, unscreened. All electrons are taken to have one mean free path λ, which isn't calculated. Correlations that make electrons heavier are left out.", "These are the figures of the magnetic order that is given, and can change much with that order.", "The remaining notes are on the crystal's structure and ground state.", "r²SCAN puts the magnetic metals Cr, Fe and Co too low in energy beside many of their compounds, so one that has been made can seem unstable, most of all where that element is among its competing phases.", "r²SCAN can give a metal moments that are too large, or that the real one lacks, and can choose the wrong order."], "structure": {"cell": {"a": 3.77, "c": 11.3}, "sites": [["V", "2g", 0, 0, 0.3292], ["Co", "1a", 0, 0, 0], ["Rh", "1c", 0.5, 0.5, 0], ["Rh", "2e", 0, 0.5, 0.5], ["Rh", "2h", 0.5, 0.5, 0.3344], ["Rh", "4i", 0, 0.5, 0.1693]], "relaxed_in": "r²SCAN", "starting_structure": "a calculated one from the Alexandria database"}, "values": {"plasma_frequency_eV": 3.65, "rms_fermi_velocity_1e5_m_per_s": 3.19, "resistivity_times_mean_free_path_1e-16_ohm_m2": 13.3, "lowest_plasma_frequency_eV": 3.4, "highest_plasma_frequency_eV": 3.76, "resistivity_times_mean_free_path_along_best_axis_1e-16_ohm_m2": 12.3, "resistivity_times_mean_free_path_along_worst_axis_1e-16_ohm_m2": 15.6}, "ground_state": {"method": "r²SCAN", "program": "dft", "energy_above_hull_meV_per_atom": 20, "magnetic_order": "antiferromagnetic"}, "notes_on_the_results": {"notes": ["The plasma frequency is 3.76 eV in the ab plane and 3.40 along c, with a root mean square of 3.65. On their own k-mesh, these sums have 0.67 states per eV and atom at the Fermi level.", "The resistivity times λ is 12.3 × 10⁻¹⁶ Ω m² in the ab plane and 15.6 along c, with a harmonic mean of 13.3."]}, "run_times": {"this_property": ["r²SCAN single point with band energies, 52 runs (24 atoms, 400 k-points, spin-polarised): from 96 s to 5.8 min (both of those: bands at 222 k-points) on 16 vCPUs, summing to 2.9 h.", "BoltzTraP2, band interpolation and Boltzmann transport, 5 runs (24 atoms): from 5 s (40 bands, 54 irreducible k-points) to 34 s (42 bands, 1,978 irreducible k-points) on 4 vCPUs (AMD EPYC), summing to 66 s.", "BoltzTraP2, band interpolation and Boltzmann transport (24 atoms, 42 bands, 5,543 irreducible k-points): 2.0 min on 32 vCPUs (AMD EPYC).", "Together these used 47 vCPU-hours."]}}